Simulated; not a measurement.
{"formula": "LaY3Ni2", "space_group": "C2/m", "property": "orbital make-up of the electronic states", "method": {"name": "r²SCAN, with Löwdin's projections of the states", "program": "our DFT code", "known_error": "In our tests on 61 crystals, our DFT code and VASP agreed within 0.05 eV on a centre and 1 point on a share nine times in ten, but another choice of orbitals often changes a share by 10 to 60% of itself, and typically moves a centre by 0.1 eV, or by 0.3 for an early metal's d and 0.7 for a metal's p."}, "notes": ["Our DFT code projects the states on free atoms' orbitals, made orthogonal by Löwdin's method, and our own script averages over energy, so counts and shares are approximate.", "A shell's centre is the mean energy of the middle 80% of its filled states, over all its element's atoms, and its marks are the means around their 10% and 90% points. Its count includes its share of the bonds, so a formally empty shell has one too.", "Energies are from the Fermi level, and states are counted down to −12 eV, or −17 for La 5d and Y 4d. A shell may have gaps between its marks, so its centre is a mean and needn't be a level. Weight in a distant band can pull a mark far out, and the centre too.", "Densities of states are of both spins, and are converged to about 5%, except beside narrow peaks and in dips. Those at the Fermi level are averaged over about 0.1 eV, so beside a steep edge they take in its tail.", "The rest of the states lies in shells that aren't named, such as most elements' outer s, or in no orbital, as between the atoms. Most metals' empty p shells aren't projected on, so their neighbours' counts and shares take in part of that weight.", "The d shells of La and Y are wide enough to take in part of the neighbours' states, so their weight in the filled states and at the Fermi level can be too high.", "The f shell of La is empty in the free atom, so its count is mixed in from other states, and its weight in the filled states and at the Fermi level depends much on the projection."], "caution": "The crystal's structure or ground state is in some doubt; see the notes after the results.", "values": {"filled_shells": {"La 5d": {"electrons_per_atom": 2.5, "centre_eV": -1.62, "lower_mark_eV": -3.2, "upper_mark_eV": -0.2}, "La 4f": {"electrons_per_atom": 0.2, "centre_eV": -1.43, "lower_mark_eV": -2.8, "upper_mark_eV": -0.2}, "Y 4d": {"electrons_per_atom": 2.0, "centre_eV": -1.36, "lower_mark_eV": -3.1, "upper_mark_eV": -0.2}, "Ni 3d": {"electrons_per_atom": 8.9, "centre_eV": -2.06, "lower_mark_eV": -2.9, "upper_mark_eV": -1.1}}, "states_at_the_fermi_level_per_eV_per_atom": 0.9, "mean_states_per_eV_per_atom_in_ranges_from_the_fermi_level": {"−1.5 to 0 eV": 1.14, "−0.3 to 0 eV": 1.04, "0 to 0.3 eV": 0.97, "0 to 1.5 eV": 1.19}, "shares_at_the_fermi_level_percent": {"Y 4d": 53, "La 5d": 18, "Ni 3d": 13, "La 4f": 2, "the rest": 15}, "states_at_the_fermi_level_per_eV_per_atom_of_its_element": {"La 5d": 0.97, "La 4f": 0.083, "Y 4d": 0.96, "Ni 3d": 0.34}}, "structure": {"cell": {"a": 16.618, "b": 3.886, "c": 11.957, "beta": 125.48}, "sites": [["La", "4i", 0.1558, 0, 0.255], ["Y", "4i", 0.1535, 0, 0.7511], ["Y", "4i", 0.4125, 0, 0.0595], ["Y", "4i", 0.4174, 0, 0.5501], ["Ni", "4i", 0.2335, 0, 0.0447], ["Ni", "4i", 0.2341, 0, 0.5529]], "relaxed_in": "r²SCAN", "starting_structure": "a calculated one from the Alexandria database"}, "ground_state": {"method": "r²SCAN", "program": "our DFT code", "energy_above_hull_meV_per_atom": 41, "magnetic_order": "ferromagnetic", "kind_of_order_is_decided_in_this_method": false}, "notes_on_the_results": {"notes": ["Within 1.5 eV of the Fermi level the density of states, per eV and atom and averaged over about 0.1 eV, is highest (2.28) at the lower end of that range. Within 1.5 eV of the Fermi level it is lowest (0.76) at −0.70 eV.", "The remaining notes are on the crystal's structure and ground state.", "The magnetic order is undecided, since a rougher run with opposed spins, which are slight within the atomic spheres, ended near or below parallel spins and wasn't followed up. DFT often gives a metal weak moments that the real one lacks, so this one's may not be real."]}, "run_times": {"this_property": ["Our DFT code, r²SCAN single point with density of states (12 atoms, 10×10×10 k-mesh, 18×18×18 k-mesh for the density of states, spin-polarised): 14 min on 16 vCPUs (AMD EPYC)."]}}